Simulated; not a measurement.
{"formula": "Si3P4", "space_group": "P-43m", "property": "point defect", "of": {"defect": "interstitial Si"}, "method": {"name": "HSE06 supercell at one k-point, with the atoms held where r²SCAN left them after a search in PBEsol, and corrected for its size", "program": "VASP 6.6.1, with our DFT code for the band gap and the permittivities, and pydefect 0.10.1 for the correction"}, "notes": ["Only the nearest neighbours are listed, so longer bonds may be left out."], "caution": "Some of these results are doubtful; see the notes after them.", "values": {"host_band_gap_eV": 1.02, "stable_charges": null, "transition_levels": [{"charges": "+4/+3", "above_valence_band_eV": null, "below_conduction_band_eV": null}, {"charges": "+3/+2", "above_valence_band_eV": null, "below_conduction_band_eV": null}, {"charges": "+2/+1", "above_valence_band_eV": null, "below_conduction_band_eV": null}, {"charges": "+1/0", "above_valence_band_eV": null, "below_conduction_band_eV": null}]}, "structure": {"cell": {"a": 5.083}, "sites": [["Si", "3c", 0, 0.5, 0.5], ["P", "4e", 0.2274, 0.2274, 0.2274]], "relaxed_in": "r²SCAN", "starting_structure": "a calculated one from the Alexandria database"}, "ground_state": {"method": "r²SCAN", "program": "our DFT code", "energy_above_hull_meV_per_atom": 31, "magnetic_order": "none"}, "notes_on_the_results": {"notes": ["Charges from +4 to 0 were calculated, in a supercell of 56 atoms whose images lie 10.2 Å apart. There, at one mean-value k-point, away from Γ, VASP relaxed 22 defect structures with PBEsol, and then, with r²SCAN, the best at each charge that the defect held. A relaxation stops, often at its first step in the second functional, once it is predicted to gain under 4 meV more in the first or 8 meV in the second, and that gain is counted. One that runs out of steps may have up to 50 meV left. The size correction (after Kumagai and Oba) uses a static permittivity of 13.1.", "VASP then ran HSE06 on five of the defect's structures and on the perfect cell, with the atoms held. Those are the states that were stable in r²SCAN or might become so, and the hybrid hasn't tested any other charge. The valence-band top is the perfect cell's highest level, moved by r²SCAN's step from its k-point to the true top, and the gap of 1.0 eV is HSE06's by our DFT code.", "As the Fermi level rises through the gap, the defect's charge seems to go from +4 to +3, then +2, then +1, then 0. (+4/+3) isn't settled: at a charge of +3, no state was found that holds its electron, but with a calculated band mass of 0.54 free-electron masses that would be bound too tightly for a hydrogen-like model. Whatever that state's energy, the charges +4 and +2 cross 0.80 eV above the valence-band top and 0.22 eV below the conduction-band bottom. (+3/+2) isn't settled: at a charge of +3, no state was found that holds its electron, but with a calculated band mass of 0.54 free-electron masses that would be bound too tightly for a hydrogen-like model. The charge of +2 may not be stable at all, since the state at a charge of +3 may lie lower. (+2/+1) is shallow: no deeper state of its electron was found, and a hydrogen-like model with a calculated band mass of 0.54 free-electron masses binds it by roughly 0.17 eV. (+1/0) is shallow: no deeper state of its electron was found, and a hydrogen-like model with a calculated band mass of 0.54 free-electron masses binds it by roughly 0.043 eV. No negative state was found to be stable in the gap.", "Counting from the valence-band top, the study from r²SCAN's energies, in the same gap, has (+4/+3) not settled; (+3/+1) not settled; (+1/0) shallow, about 0.043 eV from the conduction-band bottom by a hydrogen-like model. Not all of that study's levels are settled.", "At a charge of +2, it has 3 P at 2.22 Å. At a charge of +4, it has 4 P at 2.24 Å.", "In HSE06 some of the charge is in a band at a charge of +3 and +1, so those are left out.", "No run was made at a negative charge, since the search stops where PBEsol shows no level of the defect's own for more electrons, so such a state isn't ruled out.", "These further numbers aren't settled. States at a charge of +3 and +1 aren't counted, since some of the charge is in a band. If they are counted, then by HSE06's own states, at +4, +3, +2, +1 and 0, (+4/+3) lies 0.43 eV above the valence-band top, the metastable (+2/+1) lies 0.24 eV below the conduction-band bottom and (+3/+1) lies 0.05 eV below the conduction-band bottom. The energy of so spread an electron depends on the cell. At its one k-point, the perfect crystal's lowest empty level lies 0.37 eV above the conduction-band bottom, and the electron gains up to 0.12 eV by exchange with itself.", "The remaining notes are on the crystal's structure and ground state.", "At its size, the gap in r²SCAN is typically 20 to 40% too narrow, by our tests, and can be under half the real one."], "on_the_method": {"known_error": "This sort of defect wasn't checked systematically, but donors' levels deeper than 0.1 eV were 0.3 eV from measured ones on average, and anion vacancies' 0.5 eV."}}, "run_times": {"this_property": ["Our DFT code, r²SCAN single point (7 atoms, 5×5×5 k-mesh): 3 s on 4 vCPUs (Intel Xeon 6975P-C).", "Our DFT code, HSE06 single point with band energies (7 atoms, 108 k-points, bands at 2 k-points): 15 s on 16 vCPUs (AMD EPYC).", "Our DFT code, r²SCAN single point with band energies (7 atoms, 128 k-points, bands at 4 k-points): 4 s on 4 vCPUs (AMD EPYC).", "Our DFT code, r²SCAN DFPT Γ-point phonons, permittivity and Born charges with their ground state (7 atoms, 500 k-points, 14×14×14 k-mesh for the density and further k-points of its own for the field's response): 45 s on 16 vCPUs (AMD EPYC).", "pydefect, finite-size charge corrections, 22 runs: 2 to 3 s each on 4 vCPUs (AMD EPYC), summing to 48 s.", "Its runs, timed or not, include those on the perfect crystal, and the semilocal search for the defect's structures."]}}